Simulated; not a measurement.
{"fragment": "Ta(CH3)", "formula": "TaCH3", "face": "TaSi₂(10-12)", "about": "Part of a network of reactions for the thermal atomic layer deposition of TaSi2 on itself. The slab was cut from the crystal at rev-vdW-DF2's lattice (a = 4.800, c = 6.586 Å), and is 7.6 Å thick, with its lowest 52% of atoms held and Si outermost. In rev-vdW-DF2 it had the lowest surface energy of 24 endings of 6 low-index faces that aren't polar, each in its smallest cell, at chemical potentials midway between those of the film's equilibria with its two neighbouring solids. In rev-vdW-DF2's tests of this slab with Cl, CO and an adatom, a finer k-mesh than the energies' moved an energy of adsorption by up to 0.009 eV (0.6%), a wider cell (where the site was the same) by 0.01 eV (0.7%), and more held layers by 0.06 eV (3.8%), where the percentages are of those energies' mean size.", "method": "Plane-wave PAW DFT. rev-vdW-DF2 made the structures and vibrations, from starts that learned potentials proposed, and r²SCAN+rVV10, optB88-vdW and RPBE are single points on those structures. optB88-vdW is close kin to rev-vdW-DF2, so their agreement shows little, and RPBE has no dispersion, so it binds large fragments too weakly. A star marks what is adsorbed. Each fragment is alone in its cell on a clean face, where a film that grows is crowded and rough. Energies are electronic, with no zero-point energy unless they say so. The slab is Ta27Si60, with its lowest 45 atoms held, in a cell of 1.53 nm² by 25 Å, with a dipole correction. Its k-mesh is 2×2 shifted for structures and 3×3 shifted for energies, which are extrapolated from a Gaussian smearing of 0.2 eV. Each energy had a search for lower electronic states. rev-vdW-DF2's also tested for a magnet, and the other methods have spin only where it found one. Free molecules and solids were relaxed in rev-vdW-DF2 too, in cells and meshes of their own, and each method has one cutoff for them and the slab. Atoms count as bonded within 1.22 times the sum of their covalent radii plus 0.1 Å, and hollows of different stacking aren't told apart. Wavenumbers are with the slab held still, so by the reduced mass the stretch of a bond to one of its atoms is too low, by up to about half where that atom is much the lighter.", "search": "The learned potential PET-MAD relaxed 40 starts, which were made by docking it at random sites. It then tried 16 changes to the lowest. Another learned potential relaxed 96 more starts. DFT relaxed 2 of the proposed structures.", "known_errors": ["Against 9 binding energies of H, O and small molecules on Ru, Rh and Ir, derived from measurements, the mean absolute error was 0.33 eV (29% of the mean size) in rev-vdW-DF2, 0.49 (43%) in r²SCAN+rVV10, 0.33 (29%) in optB88-vdW and 0.29 (25%) in RPBE. In rev-vdW-DF2, all of them were too strong. RPBE's error is mostly that of NH₃ and two alkanes, which it binds too weakly or not at all. In rev-vdW-DF2, 7 differences between them of over 0.2 eV (0.61 on average) were 25% off, and 100% had the right sign. So rev-vdW-DF2 missed our pass mark (0.2 eV and 25%, with differences under 50% off and 85% right in sign). Trends between faces are barely tested. No measured case had a halogen, a precursor or a large ligand, or was on Mo or a compound.", "In all 26 whole reactions that were checked against tabulated enthalpies (of metal halides, carbonyls and RuO₄), all four methods put the way from the gaseous precursor to the film too far uphill, by a mean 1.6 to 1.9 eV a molecule (47% to 57% of the mean size). Their spread doesn't show this error, and how it's shared among the steps is unknown.", "A random 75 early fragments were searched again, about three times as hard and from another seed. In rev-vdW-DF2 that found a state over 0.1 eV lower (3% of a mean formation energy) in 6 of them, by at most 0.8 eV. The larger ones among them had had about 50 to 65 starts on PET-MAD, where later ones have 112."], "formation_energy_eV": {"reaction": "Ta(solid) + CH4(g) → Ta(CH3)* + 0.5 H2(g)", "rev-vdW-DF2": 0.5, "r²SCAN+rVV10": 0.34, "optB88-vdW": 0.51, "RPBE": 0.53, "range": "0.19 eV, 40% of their mean size (0.17 eV without RPBE)", "signs": "agree"}, "in_rev-vdW-DF2": {"bonded": "Ta to 5 Si and 2 Ta", "bonds_to_the_slab_Å": {"Ta1–Si(s)": [2.56, 2.58, 2.65, 2.67, 2.73], "Ta1–Ta(s)": [3.15, 3.23]}, "own_bonds_Å": {"Ta1–C2": 2.16, "C2–H3": 1.11, "C2–H4": 1.11, "C2–H5": 1.1}, "bader_charge_e": 0.67, "bader_charges_e": {"Ta1": 1.14, "C2": -0.51, "H3": 0.01, "H4": 0.01, "H5": 0.02}, "work_function_eV": {"clean": 4.94, "with_it": 4.79}, "d_band_centre_of_the_bonded_atoms_when_clean_eV": 0.62, "largest_move_of_a_slab_atom_Å": 0.29, "wavenumbers_cm-1": "63 66 113 124 138 149 372 425 496 1113 1345 1354 2895 2963 2982", "structure_Å": "Ta1 0.00 0.00 0.90; C2 0.27 -0.25 3.03; H3 -0.70 -0.54 3.49; H4 0.99 -1.06 3.23; H5 0.63 0.66 3.53; Si(s) -0.19 0.18 -1.67; Ta(s) 0.58 2.70 -0.77; Ta(s) -2.58 -0.77 -0.73; Si(s) 1.64 -1.39 -0.67; Si(s) 2.31 0.92 0.00; Si(s) -0.76 -2.46 -0.01; Si(s) -1.80 1.62 0.09"}, "run_times": ["a search for a fragment's poses with the learned potential PET-MAD (92 atoms): 247 s on 16 vCPUs (AMD EPYC).", "relaxations with a learned potential, and not DFT (92 atoms): 24 s on one shared H100.", "rev-vdW-DF2 relaxation of a slab, 3 runs (87 to 92 atoms): 36 to 285 s each on 16 vCPUs (AMD EPYC).", "rev-vdW-DF2 single point on a slab, with a search for lower electronic states, 3 runs (87 to 92 atoms): 24 to 328 s each on 16 vCPUs (AMD EPYC).", "r²SCAN+rVV10 single point on a slab, with a search for lower electronic states, 2 runs (87 to 92 atoms): 135 to 172 s each on 16 vCPUs (AMD EPYC).", "optB88-vdW single point on a slab, with a search for lower electronic states, 2 runs (87 to 92 atoms): 43 to 69 s each on 16 vCPUs (AMD EPYC).", "RPBE single point on a slab, with a search for lower electronic states, 2 runs (87 to 92 atoms): 48 to 55 s each on 16 vCPUs (AMD EPYC).", "rev-vdW-DF2 force constants of an adsorbate by finite differences in the DFT code (92 atoms): 765 s on 16 vCPUs (AMD EPYC)."]}